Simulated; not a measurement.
{"formula": "CaMg14MnO16", "space_group": "P4/mmm", "property": "Bader charges", "method": {"name": "r²SCAN+U (U = 1.7 eV on Mn), with Bader's analysis of the density", "program": "our DFT code", "known_error": "In our tests on over 100 crystals, our DFT code's and VASP's mean charges of an element differed by 0.01 e in the median, and by about 0.3 e at most, in perchlorates, where our DFT code's match a calculation with all the electrons."}, "notes": ["Sites are numbered by element in the order of the structure's list, and are given only where an element's atoms differ by 0.05 e or more.", "A Bader charge is not an oxidation state: in a salt it's usually smaller, and in an alloy it also counts how the atoms share the space.", "Our own script averages the atoms' charges, and gives any maximum of the density on a bond between two like atoms of a non-metal or metalloid to those atoms.", "The remaining notes are on the crystal's structure and ground state.", "In our tests on oxides of divalent Mn or Ni, the gap in r²SCAN with a U was mostly too narrow, by up to 1.8 eV.", "r²SCAN+U can choose the wrong magnetic order, or give one to a crystal that really has none."], "values": {"mean_charges_e": {"Ca": 1.47, "Mg": 1.74, "Mn": 1.46, "O": -1.71}, "charges_of_unlike_sites_e": {"O1": -1.64, "O2": -1.65, "O3": -1.74, "O4": -1.75, "O5": -1.7, "O6": -1.7}, "mean_basin_volumes_Å3": {"Ca": 9.7, "Mg": 4.6, "Mn": 9.1, "O": 14.3}}, "structure": {"cell": {"a": 8.527, "c": 4.287}, "sites": [["Ca", "1a", 0, 0, 0], ["Mg", "2f", 0, 0.5, 0], ["Mg", "4j", 0.2523, 0.2523, 0], ["Mg", "4m", 0.2558, 0, 0.5], ["Mg", "4o", 0.2485, 0.5, 0.5], ["Mn", "1c", 0.5, 0.5, 0], ["O", "1b", 0, 0, 0.5], ["O", "1d", 0.5, 0.5, 0.5], ["O", "2e", 0, 0.5, 0.5], ["O", "4k", 0.2504, 0.2504, 0.5], ["O", "4l", 0.2629, 0, 0], ["O", "4n", 0.245, 0.5, 0]], "relaxed_in": "r²SCAN+U (U = 1.7 eV on Mn)", "starting_structure": "a calculated one from the Materials Project"}, "ground_state": {"method": "r²SCAN+U", "program": "our DFT code", "energy_above_hull_meV_per_atom": 43, "magnetic_order": "antiferromagnetic"}, "run_times": {"this_property": ["Our DFT code, r²SCAN+U single point with Bader charges (64 atoms, 54 k-points, spin-polarised): 53 s on 16 vCPUs (AMD EPYC)."]}}